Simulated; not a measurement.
{"formula": "TaVI6", "space_group": "P-31m", "property": "band gap", "method": {"name": "HSE06, without phonons or spin–orbit coupling", "program": "dft", "known_error": "In our tests on 44 magnetic insulators of 3d metals, HSE06 missed the measured gap, mostly an edge of absorption, by 0.7 eV on average, and was usually too wide."}, "notes": ["The least direct gap is taken within one spin.", "Spin–orbit coupling, which is left out, may narrow this gap.", "In our tests on 207 iodides, it took 0.2 eV off the gap in the median, and up to 0.5.", "HSE06's band edges were sought on its k-mesh, at points where the ground state's bands lie at or near their edges, and where its own levels pointed to a narrower gap. So a place that symmetry doesn't fix is usually taken from those bands, and is only rough.", "HSE06 can hold up moments and open a false gap in a compound that is really a metal, as many with one d electron or a mixed valence are.", "HSE06 with spin–orbit coupling isn't set up here for magnets.", "An atomic sphere holds only a third to three quarters of a 4d or 5d ion's spin.", "Coordinates of k are in the reciprocal axes of the conventional cell.", "The remaining notes are on the crystal's structure and ground state.", "The ground state's two gaps alone don't show whether spin–orbit coupling has inverted the bands.", "The magnetic orders were compared without spin–orbit coupling, which is strong on Ta, and can change which is lowest.", "r²SCAN+U+rVV10 can choose the wrong magnetic order, or give one to a crystal that really has none."], "caution": "The crystal's structure or ground state is in some doubt; see the notes after the results.", "structure": {"cell": {"a": 7.143, "c": 6.531}, "sites": [["Ta", "1a", 0, 0, 0], ["V", "1b", 0, 0, 0.5], ["I", "6k", 0.3201, 0, 0.2449]], "relaxed_in": "r²SCAN+U+rVV10 (U = 1 eV on V)", "starting_structure": "a calculated one, made by putting other elements into a structure from the Materials Project or the Crystallography Open Database and relaxing it with the learned potential PET-OMat"}, "values": {"band_gap_eV": 0.77, "gap_type": "indirect", "valence_top_at": "near k = (0.33, 0.33, 0.47)", "conduction_bottom_at": "L", "least_direct_gap_eV": 0.81, "least_direct_gap_at": "L", "band_gap_with_spin_orbit_eV": null, "sizes_of_the_largest_moments_within_atomic_spheres_μB": {"V": 2.56, "Ta": 0.56}}, "ground_state": {"method": "r²SCAN+U+rVV10", "program": "dft", "energy_above_hull_meV_per_atom": 30, "band_gap_eV": 0.15, "band_gap_with_spin_orbit_eV": 0.08, "magnetic_order": "ferrimagnetic", "kind_of_order_is_decided_in_this_method": false}, "notes_on_the_results": {"notes": ["At their nearest, the two edges' k-points lie 0.29 Å⁻¹ apart.", "Both edges belong to the minority spin.", "The remaining notes are on the crystal's structure and ground state.", "The magnetic order is undecided, since the lowest states are too close to rank with confidence."]}, "run_times": {"this_property": ["HSE06 single point with band energies, 3 runs (8 atoms, 36 k-points, spin-polarised): from 68 s (bands at 6 k-points) to 79 s (bands at 5 k-points) on 16 vCPUs (Intel Xeon), summing to 3.6 min.", "PBEsol+U single point, 2 runs (8 atoms, 12 k-points, spin-polarised): 12 to 13 s each on 4 vCPUs (Intel Xeon).", "PBEsol+U search for the lowest filling of the orbitals (8 atoms, 12 k-points, spin-polarised, light settings): 54 s on 4 vCPUs (Intel Xeon).", "Together these used 63 vCPU-minutes."]}}